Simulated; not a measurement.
{"fragment": "CHCHCHC", "formula": "C4H3", "face": "TiSi(210)", "about": "Part of a network of reactions for the thermal atomic layer deposition of TiSi on itself. The slab was cut from the crystal at rev-vdW-DF2's lattice (a = 6.520, b = 3.632, c = 4.994 Å), and is 8.2 Å thick, with its lowest 56% of atoms held and Si outermost. In rev-vdW-DF2 it had the lowest surface energy of 38 endings of 9 low-index faces that aren't polar, each in its smallest cell, at chemical potentials midway between those of the film's equilibria with its two neighbouring solids. In rev-vdW-DF2's tests of this slab with Cl, CO and an adatom, a finer k-mesh than the energies' moved an energy of adsorption by up to 0.005 eV (0.3%), a wider cell (where the site was the same) by 0.006 eV (0.4%), and more held layers by 0.03 eV (1.6%), where the percentages are of those energies' mean size.", "method": "Plane-wave PAW DFT. rev-vdW-DF2 made the structures and vibrations, from starts that learned potentials proposed, and r²SCAN+rVV10, optB88-vdW and RPBE are single points on those structures. optB88-vdW is close kin to rev-vdW-DF2, so their agreement shows little, and RPBE has no dispersion, so it binds large fragments too weakly. A star marks what is adsorbed. Each fragment is alone in its cell on a clean face, where a film that grows is crowded and rough. Energies are electronic, with no zero-point energy unless they say so. The slab is Ti32Si32, with its lowest 36 atoms held, in a cell of 0.97 nm² by 25 Å, with a dipole correction. Its k-mesh is 2×2 shifted for structures and 3×3 shifted for energies, which are extrapolated from a Gaussian smearing of 0.2 eV. Each energy had a search for lower electronic states. rev-vdW-DF2's also tested for a magnet, and the other methods have spin only where it found one. Free molecules and solids were relaxed in rev-vdW-DF2 too, in cells and meshes of their own, and each method has one cutoff for them and the slab. Atoms count as bonded within 1.22 times the sum of their covalent radii plus 0.1 Å, and hollows of different stacking aren't told apart. Wavenumbers are with the slab held still, so by the reduced mass the stretch of a bond to one of its atoms is too low, by up to about half where that atom is much the lighter.", "search": "The learned potential PET-MAD relaxed 112 starts, which were made by docking it at random sites. It then tried 64 changes to the lowest. Another learned potential relaxed 144 more starts. DFT relaxed 5 of the proposed structures.", "known_errors": ["Against 9 binding energies of H, O and small molecules on Ru, Rh and Ir, derived from measurements, the mean absolute error was 0.33 eV (29% of the mean size) in rev-vdW-DF2, 0.49 (43%) in r²SCAN+rVV10, 0.33 (29%) in optB88-vdW and 0.29 (25%) in RPBE. In rev-vdW-DF2, all of them were too strong. RPBE's error is mostly that of NH₃ and two alkanes, which it binds too weakly or not at all. In rev-vdW-DF2, 7 differences between them of over 0.2 eV (0.61 on average) were 25% off, and 100% had the right sign. So rev-vdW-DF2 missed our pass mark (0.2 eV and 25%, with differences under 50% off and 85% right in sign). Trends between faces are barely tested. No measured case had a halogen, a precursor or a large ligand, or was on Mo or a compound.", "A random 75 early fragments were searched again, about three times as hard and from another seed. In rev-vdW-DF2 that found a state over 0.1 eV lower (3% of a mean formation energy) in 6 of them, by at most 0.8 eV. The larger ones among them had had about 50 to 65 starts on PET-MAD, where later ones have 112."], "first_starts_that_became_something_else_on_PET-MAD": {"cyclo[CCH(CH)CH]*": 1, "cyclo[CCHCHCH]*": 1, "CHCHCCH*": 1}, "formation_energy_eV": {"reaction": "4 CH4(g) → CHCHCHC* + 6.5 H2(g)", "rev-vdW-DF2": 3.94, "r²SCAN+rVV10": 4.56, "optB88-vdW": 3.99, "RPBE": 5.46, "range": "1.52 eV, 34% of their mean size (0.62 eV without RPBE)", "signs": "agree"}, "in_rev-vdW-DF2": {"bonded": "C to 2 Si and 2 Ti; C to 1 Ti (×2); C to 1 Si and 2 Ti", "bonds_to_the_slab_Å": {"C1–Ti(s)": [1.96, 2.22], "C1–Si(s)": [2.15, 2.42], "C2–Ti(s)": [2.32], "C4–Ti(s)": [2.34], "C6–Si(s)": [1.87], "C6–Ti(s)": [2.32, 2.42]}, "own_bonds_Å": {"C1–C2": 1.42, "C2–H3": 1.09, "C2–C4": 1.41, "C4–H5": 1.09, "C4–C6": 1.43, "C6–H7": 1.11}, "bader_charge_e": -2.21, "bader_charges_e": {"C1": -1.07, "C2": -0.11, "H3": 0.06, "C4": -0.1, "H5": 0.05, "C6": -1.04, "H7": 0.02}, "work_function_eV": {"clean": 4.59, "with_it": 4.21}, "d_band_centre_of_the_bonded_atoms_when_clean_eV": 1.07, "largest_move_of_a_slab_atom_Å": 0.2, "wavenumbers_cm-1": "160 238 304 333 400 422 515 585 728 763 799 880 1027 1102 1169 1219 1359 1393 2842 3047 3066", "poses_and_their_eV_above_it_on_the_structures_mesh": [["C to 2 Si and 2 Ti; C to 1 Ti (×2); C to 1 Si and 2 Ti", 0.0], ["C to 1 Si and 2 Ti (×2); C to 1 Ti (×2); H to 1 Ti", 0.33], ["C to 1 Si and 2 Ti; C to 1 Ti; C to 1 Si and 1 Ti", 0.52], ["C to 1 Si and 2 Ti; C to 1 Ti; C to 2 Ti; C to 1 Si and 1 Ti", 0.59]], "structure_Å": "C1 0.00 0.00 0.63; C2 -0.21 -0.93 1.69; H3 -1.11 -0.89 2.31; C4 0.73 -1.96 1.88; H5 0.54 -2.74 2.63; C6 1.89 -2.01 1.06; H7 2.66 -2.75 1.36; Si(s) -1.68 0.04 -0.71; Ti(s) 0.61 1.23 -0.76; Ti(s) 0.05 -1.98 -0.36; Si(s) 2.29 -0.50 0.04; Ti(s) 2.88 -3.18 -0.81"}, "run_times": ["a search for a fragment's poses with the learned potential PET-MAD (71 atoms): 207 s on 16 vCPUs (AMD EPYC).", "relaxations with a learned potential, and not DFT (71 atoms): 23 s on one shared H100.", "rev-vdW-DF2 relaxation of a slab, 6 runs (64 to 71 atoms): 44 to 233 s each on 16 vCPUs (AMD EPYC, Intel Xeon).", "rev-vdW-DF2 single point on a slab, with a search for lower electronic states, 3 runs (64 to 71 atoms): 60 to 368 s each on 16 vCPUs (AMD EPYC, Intel Xeon).", "r²SCAN+rVV10 single point on a slab, with a search for lower electronic states, 2 runs (64 to 71 atoms): 294 to 346 s each on 16 vCPUs (Intel Xeon).", "optB88-vdW single point on a slab, with a search for lower electronic states, 2 runs (64 to 71 atoms): 32 to 72 s each on 16 vCPUs (AMD EPYC, Intel Xeon).", "RPBE single point on a slab, with a search for lower electronic states, 2 runs (64 to 71 atoms): 32 to 55 s each on 16 vCPUs (Intel Xeon).", "rev-vdW-DF2 force constants of an adsorbate by finite differences in the DFT code, 2 runs (71 atoms): 166 to 331 s each on 16 vCPUs (AMD EPYC, Intel Xeon)."]}